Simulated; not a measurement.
{"formula": "RbBeF3", "space_group": "P2_12_12_1", "property": "electric field gradients and quadrupole couplings", "method": {"name": "r²SCAN", "program": "dft", "known_error": "In our tests on 74 crystals, 83 quadrupole couplings of various elements lay typically 10% from the measured ones, and within 25% four times in five, though small ones can be far off."}, "notes": ["The gradients are for atoms at rest. Vzz is the tensor's principal value of largest size. A coupling is the size of eQVzz/h, for the isotope's tabulated quadrupole moment Q (Stone, IAEA, INDC(NDS)-0833, 2021). A site's number counts its element's sites in the structure's order.", "The remaining notes are on the crystal's structure and ground state.", "The gap of a halide in r²SCAN is typically 25 to 35% too narrow, by our tests."], "structure": {"cell": {"a": 4.612, "b": 5.71, "c": 12.288}, "sites": [["Rb", "4a", 0.2285, 0.1934, 0.3577], ["Be", "4a", 0.1679, 0.7869, 0.57], ["F", "4a", 0.1705, 0.2761, 0.9593], ["F", "4a", 0.2312, 0.6016, 0.6546], ["F", "4a", 0.237, 0.0366, 0.6018]], "relaxed_in": "r²SCAN", "starting_structure": "a calculated one from the Materials Cloud three-dimensional crystals database, as copied in the data set Massive Atomic Diversity"}, "values": {"sites": {"Rb": {"Vzz_1e21_V_per_m2": 4.01, "asymmetry": 0.6, "Vzz_axis": "at 50° to its shortest bond (to F)", "isotope": "87Rb", "quadrupole_coupling_size_MHz": 12.9, "highest_NQR_line_MHz": 6.85}, "Be": {"Vzz_1e21_V_per_m2": -0.38, "asymmetry": 0.71, "isotope": "9Be", "quadrupole_coupling_size_MHz": 0.481, "highest_NQR_line_MHz": 0.26}, "F1": {"Vzz_1e21_V_per_m2": 7.96, "asymmetry": 0.37}, "F2": {"Vzz_1e21_V_per_m2": 5.34, "asymmetry": 0.05}, "F3": {"Vzz_1e21_V_per_m2": 5.03, "asymmetry": 0.2}}}, "ground_state": {"method": "r²SCAN", "program": "dft", "energy_above_hull_meV_per_atom": 0, "magnetic_order": "none"}, "run_times": {"this_property": ["r²SCAN single point with electric field gradients (20 atoms, 120 k-points): 24 s on 4 vCPUs (AMD EPYC)."]}}